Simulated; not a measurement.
{"formula": "Na2Ni2B12O21", "space_group": "C2/c", "property": "relaxed structure and formation energy", "method": {"name": "r²SCAN+U (U = 2.4 eV on Ni)", "program": "dft", "known_error": "On oxides and halides with a U in our tests, it missed measured formation enthalpies by 0.03 eV per atom and volumes by 1% on average. Its competing phases and elements may have used any of our builds. Put on one zero, their energies agreed within 0.13 meV per atom in nine of ten, but about one magnetic run in fifty ended in another state."}, "notes": ["The hull is built from a list of measured and predicted phases of these elements, in the same method. Most of those were relaxed by a learned potential and then loosely by DFT, which in a few left the potential's cell as it was.", "The energies of the metals with a U, and of O₂, F₂ and Cl₂, each have a shift that is fitted to measured formation enthalpies.", "A label such as B1 counts that element's sites, in the structure's order.", "The formation energy is relative to bcc Na, Ni's fitted energy, α-rhombohedral B and O₂'s fitted energy.", "Our list of phases has no other structure of this formula, so none was compared.", "In our tests on oxides of divalent Mn or Ni, the gap in r²SCAN with a U was mostly too narrow, by up to 1.8 eV.", "r²SCAN+U can choose the wrong magnetic order, or give one to a crystal that really has none."], "values": {"formation_energy_eV_per_atom": -2.517, "energy_above_hull_meV_per_atom": 0, "band_gap_eV": 4.13, "gap_is_direct": true, "least_direct_gap_eV": 4.13, "density_g_per_cm3": 2.88, "volume_Å3_per_atom": 9.8, "magnetic_order": "antiferromagnetic", "kind_of_order_is_decided_in_this_method": true, "net_moment_μB_per_formula_unit": 0.0, "dimensions_of_bonding": 3, "is_polar": false, "nearest_neighbours_Å": {"B–O": 1.34, "Ni–O": 1.99, "Na–O": 2.32}, "neighbours": {"Na": "7 O at 2.32 to 2.74 Å", "Ni": "6 O at 1.99 to 2.30 Å [NiO₆ octahedron, uneven bonds, angles 82 to 100°]", "B1 and B5": "4 O at 1.42 to 1.56 Å", "B2, B3, B4 and B6": "3 O at 1.34 to 1.40 Å", "O1 and O10": "2 B at 1.35 to 1.43 Å (111 to 123° apart)", "O2 and O6": "2 B at 1.39 to 1.47 Å (116 to 118° apart), 1 Ni at 2.24 to 2.30 Å and 1 Na at 2.47 to 2.58 Å", "O3": "1 B at 1.34 Å, 2 Ni at 1.99 and 2.00 Å and 1 Na at 2.65 Å", "O4": "2 B at 1.37 and 1.56 Å (118° apart) and 1 Ni at 2.01 Å", "O5 and O9": "2 B at 1.36 to 1.48 Å (118 to 120° apart) and 1 Na at 2.32 to 2.37 Å", "O7": "2 B at 1.37 and 1.52 Å (121° apart) and 1 Ni at 2.05 Å", "O8 and O11": "2 B at 1.37 to 1.40 Å (118 to 134° apart) and 1 Na at 2.70 to 2.74 Å"}, "shortest_distances_of_other_pairs_Å": {"Na–B": 2.86, "Ni–Ni": 3.0, "Na–Ni": 3.63}, "lowest_mixture_of_other_formulas": [{"formula": "Na2B8O13", "space_group": "P2_1/c", "share_of_atoms": 0.622, "formation_energy_eV_per_atom": -2.65, "structure_is_from": "the Materials Project"}, {"formula": "NiB2O4", "space_group": "C2/c", "share_of_atoms": 0.378, "formation_energy_eV_per_atom": -2.258, "structure_is_from": "the Materials Project"}], "energy_above_that_mixture_meV_per_atom": -15}, "measured": ["Measured at an unlisted temperature: a = 22.812 Å, b = 4.480 Å, c = 17.066 Å and β = 123.91° (Zeitschrift für anorganische und allgemeine Chemie, 2004; COD 1511391). The relaxed volume is 0.2% larger. In the measured cell, the relaxed fractional coordinates put every atom within 0.13 Å of its measured place.", "Measured: volume 9.78 Å³/atom (diffraction)."], "structure": {"cell": {"a": 22.803, "b": 4.487, "c": 17.073, "beta": 123.91}, "sites": [["Na", "8f", 0.141, 0.049, 0.4906], ["Ni", "8f", 0.0475, 0.0061, 0.1057], ["B", "8f", 0.0142, 0.4576, 0.8273], ["B", "8f", 0.0552, 0.4907, 0.9927], ["B", "8f", 0.0879, 0.1495, 0.7981], ["B", "8f", 0.1652, 0.2466, 0.2944], ["B", "8f", 0.1604, 0.4717, 0.1557], ["B", "8f", 0.2461, 0.3707, 0.8184], ["O", "4e", 0, 0.3645, 0.25], ["O", "8f", 0.0266, 0.3609, 0.4069], ["O", "8f", 0.0387, 0.2072, 0.9959], ["O", "8f", 0.0485, 0.2377, 0.7054], ["O", "8f", 0.0771, 0.2673, 0.8622], ["O", "8f", 0.1034, 0.3569, 0.5753], ["O", "8f", 0.1323, 0.2672, 0.1985], ["O", "8f", 0.1435, 0.05, 0.3344], ["O", "8f", 0.1938, 0.2834, 0.1202], ["O", "8f", 0.2079, 0.3159, 0.7246], ["O", "8f", 0.2217, 0.4259, 0.3558]], "relaxed_in": "r²SCAN+U (U = 2.4 eV on Ni)", "before_relaxation": {"source": "a measured one from the Crystallography Open Database", "space_group": "C2/c", "cell": {"a": 22.812, "b": 4.48, "c": 17.066, "beta": 123.91}, "sites": [["Na", "8f", 0.1442, 0.0536, 0.491], ["Ni", "8f", 0.0476, 0.0047, 0.106], ["B", "8f", 0.0164, 0.47, 0.8277], ["B", "8f", 0.053, 0.494, 0.9877], ["B", "8f", 0.0905, 0.154, 0.8011], ["B", "8f", 0.163, 0.233, 0.2933], ["B", "8f", 0.166, 0.47, 0.1641], ["B", "8f", 0.2462, 0.36, 0.8217], ["O", "4e", 0, 0.355, 0.25], ["O", "8f", 0.0266, 0.3664, 0.4064], ["O", "8f", 0.0364, 0.2093, 0.9956], ["O", "8f", 0.047, 0.2415, 0.7084], ["O", "8f", 0.0776, 0.2537, 0.8627], ["O", "8f", 0.1055, 0.358, 0.5757], ["O", "8f", 0.1329, 0.2644, 0.2021], ["O", "8f", 0.1464, 0.0424, 0.3373], ["O", "8f", 0.1948, 0.293, 0.1208], ["O", "8f", 0.2073, 0.3074, 0.7253], ["O", "8f", 0.2229, 0.4247, 0.3587]]}}, "notes_on_the_results": {"notes": ["DFT reaches this structure both by itself and after a learned potential has taken the relaxation's first steps. No distortion of lower symmetry was looked for, except any that an order of spins or orbitals brings, so the crystal may be unstable against one.", "Through its 7 O, Na shares edges with 2 Ni and 3 B, and corners with 7 B. Through its 6 O, Ni shares edges with 2 Na and 1 Ni, and corners with 10 B. Through its 3 to 4 O, each B shares an edge with 0 to 1 Na, and corners with 0 to 2 Na, 0 to 4 Ni and 2 to 4 B (B–O–B 111 to 134°).", "The relaxed crystal is itself among the listed phases, one from the Materials Project, and the Materials Project or the COD lists a sample in its space group.", "Occupations of the d shells' natural orbitals, out of 1 for each spin, with U = 2.4 eV on Ni: Ni, majority 1.00 × 4, 0.99 and minority 1.00 × 3, 0.15, 0.09.", "The band gap is direct, at the zone-boundary point k = (0.5, 0.5, 0). Here k is in the reciprocal axes of the conventional cell."]}, "run_times": {"relaxation_and_ground_state": ["The learned potential PET-OMat, first guess at the structure, which DFT may not use (74 atoms): 17 s on 4 vCPUs (Intel Xeon).", "r²SCAN+U single point, 20 runs: from 11 s (74 atoms, 24 k-points, light settings) to 96 s (74 atoms, 60 k-points, spin-polarised) on 16 vCPUs (AMD EPYC), summing to 13 min.", "r²SCAN+U relaxation, 2 runs (74 atoms, spin-polarised): 35 s (12 k-points, 6 steps) and 48 s (24 k-points, 7 steps) on 16 vCPUs (AMD EPYC).", "r²SCAN+U single point with band energies, 2 runs (74 atoms, 60 k-points, spin-polarised): 1.7 min (bands at 26 k-points) and 2.1 min (bands at 36 k-points) on 16 vCPUs (AMD EPYC).", "Together these used 4.8 vCPU-hours."]}}